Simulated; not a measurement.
{"formula": "Sr2GeSi", "space_group": "Amm2", "property": "Bader charges", "method": {"name": "r²SCAN, with Bader's analysis of the density", "program": "our DFT code", "known_error": "In our tests on over 100 crystals, our DFT code's and VASP's mean charges of an element differed by 0.01 e in the median, and by about 0.3 e at most, in perchlorates, where our DFT code's match a calculation with all the electrons."}, "notes": ["A Bader charge is not an oxidation state: in a salt it's usually smaller, and in an alloy it also counts how the atoms share the space.", "Our own script averages the atoms' charges, and gives any maximum of the density on a bond between two like atoms of a non-metal or metalloid to those atoms.", "Electrons between the atoms, as in an electride, count as an atom's unless the density has a maximum there."], "values": {"mean_charges_e": {"Sr": 1.3, "Ge": -1.36, "Si": -1.24}, "mean_basin_volumes_Å3": {"Sr": 21.5, "Ge": 35.3, "Si": 34.7}}, "structure": {"cell": {"a": 4.119, "b": 4.829, "c": 11.35}, "sites": [["Sr", "2a", 0, 0, 0], ["Sr", "2b", 0.5, 0, 0.275], ["Ge", "2a", 0, 0, 0.7045], ["Si", "2b", 0.5, 0, 0.5704]], "relaxed_in": "r²SCAN", "starting_structure": "a calculated one from the Open Quantum Materials Database"}, "ground_state": {"method": "r²SCAN", "program": "our DFT code", "energy_above_hull_meV_per_atom": 6, "magnetic_order": "none"}, "run_times": {"this_property": ["Our DFT code, r²SCAN single point with Bader charges (4 atoms, 1,920 k-points): 28 s on 4 vCPUs (AMD EPYC)."]}}